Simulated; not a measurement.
{"formula": "YRh2Zn4", "space_group": "P4_2/mnm", "property": "Bader charges", "method": {"name": "r²SCAN, with Bader's analysis of the density", "program": "our DFT code", "known_error": "In our tests on over 100 crystals, our DFT code's and VASP's mean charges of an element differed by 0.01 e in the median, and by about 0.3 e at most, in perchlorates, where our DFT code's match a calculation with all the electrons."}, "notes": ["A Bader charge is not an oxidation state: in a salt it's usually smaller, and in an alloy it also counts how the atoms share the space.", "Our own script averages the atoms' charges, and gives any maximum of the density on a bond between two like atoms of a non-metal or metalloid to those atoms.", "Electrons between the atoms, as in an electride, count as an atom's unless the density has a maximum there."], "values": {"mean_charges_e": {"Y": 1.78, "Rh": -1.15, "Zn": 0.13}, "mean_basin_volumes_Å3": {"Y": 15.4, "Rh": 21.6, "Zn": 13.7}}, "structure": {"cell": {"a": 7.435, "c": 4.103}, "sites": [["Y", "2a", 0, 0, 0], ["Rh", "4f", 0.2852, 0.2852, 0], ["Zn", "8i", 0.145, 0.5978, 0]], "relaxed_in": "r²SCAN", "starting_structure": "a calculated one from the Alexandria database"}, "ground_state": {"method": "r²SCAN", "program": "our DFT code", "energy_above_hull_meV_per_atom": 38, "magnetic_order": "none"}, "run_times": {"this_property": ["Our DFT code, r²SCAN single point with Bader charges (14 atoms, 384 k-points): 35 s on 4 vCPUs (AMD EPYC)."]}}